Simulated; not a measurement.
{"title": "Sn dissolved in Os", "series": ["Guests in Os, on the host's site", "Sn in elemental metals, on the host's site"], "method": "Plane-wave PAW DFT in our DFT code, in a neutral periodic cell of the ideal crystal, of fixed size, at 0 K, with no zero-point energy or spin–orbit coupling. The learned potential PET-OMat-S 1.0 proposed starting structures, and gives none of the values. r²SCAN relaxed them with quicker settings: a 3×3×2 k-mesh, a smearing of 0.2 eV, coarser grids, larger cores for a host's late metals, and plane waves that fade out around 390 eV. r²SCAN's energies are single points at those structures, on a 6×6×5 mesh (interpolated from a coarser one) with that cutoff at 570 eV and a search for lower electronic and magnetic states, and are extrapolated from a smearing of 0.1 eV to none. PBEsol, RPBE and optB86b-vdW gave single points on the coarse mesh, with spin only where r²SCAN has moments and with those structures stretched to each one's own lattice, and take r²SCAN's correction for the mesh.", "definitions": "A solution energy is that of putting one guest atom in the crystal, and is positive where that costs energy. The guest comes from white (β) Sn. A removed host atom joins the host. A relaxation volume is by how much the defect would swell the crystal at a fixed shape (which the bulk modulus also assumes), from the cell's pressure. The strain energy is roughly what that swelling would take off the solution energy, and hasn't been taken off. A route's highest saddle includes the making of any vacancy, and so is its activation energy in equilibrium, along its easiest direction. Routes and sites that aren't listed aren't compared, and may be lower.", "known_errors": "These solution energies haven't been checked against measurements. In metals, solutes' activation energies by vacancies were on average 6% off the measured ones, and their differences 74%. That misses our mark for the differences. In tests, a final mesh 1.6 times as dense moved 9 solution energies by 0.03 eV on average (0.9% of their size, and 0.06 eV at most). Cells of twice the size moved 15 solution energies by 0.05 eV on average (1.4% of their size, and 0.19 eV at most). VASP in our DFT code's place moved 9 solution energies by 0.01 eV on average (0.3% of their size, and 0.03 eV at most).", "host": {"name": "Os", "structure": "hexagonal close-packed", "space_group": "P6_3/mmc (194)", "r²SCAN lattice constants, Å": [2.738, 2.738, 4.318], "r²SCAN bulk modulus, GPa": 427, "supercell": "96 sites, at least 10.95 Å from their images"}, "sites": {"on the Os site": {"solution energy, eV": {"r²SCAN": 1.89, "PBEsol": 1.93, "RPBE": 1.97, "optB86b-vdW": 1.95}, "agreement": "r²SCAN, PBEsol, RPBE and optB86b-vdW put it from 1.89 to 1.97 eV, a spread of 4% of r²SCAN's value.", "in r²SCAN": {"guest's nearest atoms' distances, Å": {"Os": [2.74, 2.74, 2.74, 2.74, 2.74, 2.74, 2.8, 2.8, 2.8, 2.8, 2.8, 2.8]}, "guest's Bader charge, e": 0.9, "guest's Bader volume, Å³": 12.8, "guest's moment, μB": 0.0, "relaxation volume, Å³": 5.2, "those distances in the perfect crystal, Å": {"Os": [2.68, 2.68, 2.68, 2.68, 2.68, 2.68, 2.74, 2.74, 2.74, 2.74, 2.74, 2.74]}, "guest's distance from the site, Å": 0.0, "largest move of a host atom, Å": 0.07, "strain energy of the fixed cell, eV": 0.03, "atoms around the guest (x y z from it, Å)": "Os 1.40 -0.81 2.22; Os -1.40 -0.81 -2.22; Os 0.00 1.61 2.22; Os 1.40 -0.81 -2.22; Os 0.00 1.61 -2.22; Os -1.40 -0.81 2.22; Os 1.39 -2.43 0.00; Os 1.41 2.42 0.00; Os -1.39 -2.43 0.00; Os -2.80 0.01 0.00; Os 2.80 0.01 0.00; Os -1.41 2.42 0.00"}}}, "compared": {"each route's highest saddle over the guest on its lowest site, eV": {"by vacancies": {"r²SCAN": 5.83, "PBEsol": 6.06, "RPBE": 5.42, "optB86b-vdW": 5.75}}}, "run_times": ["r²SCAN relaxation of the perfect supercell, in our DFT code (96 atoms): 90 s on 16 vCPUs (AMD EPYC).", "r²SCAN single points at the full cutoff, on the fine mesh with a search for lower electronic states, and on the coarse mesh, in our DFT code (96 atoms): 1,762 s on 16 vCPUs (AMD EPYC).", "single points in PBEsol, RPBE, optB86b-vdW, in our DFT code (96 atoms): 238 s on 8 vCPUs (AMD EPYC).", "relaxations of a reference crystal or molecule in each functional, in our DFT code, 4 runs (2 to 4 atoms): 10 to 42 s each on 8 vCPUs (AMD EPYC).", "a search for single sites' forms with the learned potential PET-OMat-S 1.0, which only proposes structures (96 atoms): 58 s on 4 vCPUs (AMD EPYC).", "r²SCAN relaxations of one site, in our DFT code (96 atoms): 162 s on 8 vCPUs (Intel Xeon 6975P-C).", "r²SCAN single points at the full cutoff, on the fine mesh with a search for lower electronic states, and on the coarse mesh, in our DFT code (96 atoms): 54 s on one H100.", "single points in PBEsol, RPBE, optB86b-vdW, in our DFT code (96 atoms): 16 s on one H100."]}